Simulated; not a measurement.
{"formula": "ZnCrO4", "space_group": "Cmcm", "property": "orbital make-up of the electronic states", "method": {"name": "r²SCAN, with Löwdin's projections of the states", "program": "our DFT code", "known_error": "In our tests on 61 crystals, our DFT code and VASP agreed within 0.05 eV on a centre and 1 point on a share nine times in ten, but another choice of orbitals often changes a share by 10 to 60% of itself, and typically moves a centre by 0.1 eV, or by 0.3 for an early metal's d and 0.7 for a metal's p."}, "notes": ["Our DFT code projects the states on free atoms' orbitals, made orthogonal by Löwdin's method, and our own script averages over energy, so counts and shares are approximate.", "A shell's centre is the mean energy of the middle 80% of its filled states, over all its element's atoms, and its marks are the means around their 10% and 90% points. Its count includes its share of the bonds, so a formally empty shell has one too.", "What a shell has below the lowest energy that is counted, as in the 2s bands of N, O and F, is left out, so its count can be short.", "In our tests against measurement (in arXiv:1505.05245 and arXiv:2007.11150), r²SCAN put the d states of Zn and Cd 1.6 to 3.2 eV too high.", "Energies are from the valence-band top, and states are counted down to −12 eV, or −17 for Zn 3d. A shell may have gaps between its marks, so its centre is a mean and needn't be a level. Weight in a distant band can pull a mark far out, and the centre too.", "The shares of the highest filled and the lowest empty state are means over any states that are degenerate with them. Those within 0.3 eV can differ, since a flatter band nearby can outweigh that state.", "The rest of the states lies in shells that aren't named, such as most elements' outer s, or in no orbital, as between the atoms. Most metals' empty p shells aren't projected on, so their neighbours' counts and shares take in part of that weight.", "The remaining notes are on the crystal's structure and ground state.", "The gap in r²SCAN is typically 20 to 30% too narrow, by our tests."], "values": {"filled_shells": {"Zn 3d": {"electrons_per_atom": 9.9, "centre_eV": -4.36, "lower_mark_eV": -5.4, "upper_mark_eV": -2.2}, "Cr 3d": {"electrons_per_atom": 3.9, "centre_eV": -4.0, "lower_mark_eV": -5.5, "upper_mark_eV": -2.3}, "O 2p": {"electrons_per_atom": 4.8, "centre_eV": -2.72, "lower_mark_eV": -5.3, "upper_mark_eV": -0.6}}, "shares_within_0.3_eV_of_the_valence_band_top_percent": {"O 2p": 84, "Zn 3d": 14, "Cr 3d": 1, "the rest": 1}, "shares_within_0.3_eV_of_the_conduction_band_bottom_percent": {"Cr 3d": 55, "O 2p": 35, "the rest": 9}, "shares_of_the_highest_filled_state_percent": {"O 2p": 87, "Zn 3d": 12, "the rest": 1}, "shares_of_the_lowest_empty_state_percent": {"Cr 3d": 60, "O 2p": 32, "the rest": 8}}, "structure": {"cell": {"a": 5.503, "b": 8.281, "c": 6.279}, "sites": [["Zn", "4a", 0, 0, 0], ["Cr", "4c", 0, 0.3587, 0.25], ["O", "8f", 0, 0.2461, 0.0412], ["O", "8g", 0.2481, 0.974, 0.25]], "relaxed_in": "r²SCAN", "starting_structure": "a calculated one from the Materials Project"}, "ground_state": {"method": "r²SCAN", "program": "our DFT code", "energy_above_hull_meV_per_atom": 0, "magnetic_order": "none"}, "run_times": {"this_property": ["Our DFT code, r²SCAN single point with density of states (12 atoms, 144 k-points, 1,296-point k-mesh for the density of states): 14 s on 16 vCPUs (AMD EPYC)."]}}